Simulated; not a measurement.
{"formula": "Pd4Pt2Sn", "space_group": "C2/m", "property": "orbital make-up of the electronic states", "method": {"name": "r²SCAN, with Löwdin's projections of the states", "program": "our DFT code", "known_error": "In our tests on 61 crystals, our DFT code and VASP agreed within 0.05 eV on a centre and 1 point on a share nine times in ten, but another choice of orbitals often changes a share by 10 to 60% of itself, and typically moves a centre by 0.1 eV, or by 0.3 for an early metal's d and 0.7 for a metal's p."}, "notes": ["Our DFT code projects the states on free atoms' orbitals, made orthogonal by Löwdin's method, and our own script averages over energy, so counts and shares are approximate.", "A shell's centre is the mean energy of the middle 80% of its filled states, over all its element's atoms, and its marks are the means around their 10% and 90% points. Its count includes its share of the bonds, so a formally empty shell has one too.", "Energies are from the Fermi level, and states are counted down to −12 eV, or −17 for Sn 5s and Sn 5p. A shell may have gaps between its marks, so its centre is a mean and needn't be a level. Weight in a distant band can pull a mark far out, and the centre too.", "Densities of states are of both spins, and are converged to about 5%, except beside narrow peaks and in dips. Those at the Fermi level are averaged over about 0.1 eV, so beside a steep edge they take in its tail.", "The rest of the states lies in shells that aren't named, such as most elements' outer s, or in no orbital, as between the atoms. Most metals' empty p shells aren't projected on, so their neighbours' counts and shares take in part of that weight.", "These states are calculated without spin–orbit coupling, which would split Pt 5d and Sn 5p."], "structure": {"cell": {"a": 8.695, "b": 4.007, "c": 6.335, "beta": 99.03}, "sites": [["Pd", "4i", 0.2871, 0, 0.8563], ["Pd", "4i", 0.4283, 0, 0.2887], ["Pt", "4i", 0.1429, 0, 0.4299], ["Sn", "2a", 0, 0, 0]], "relaxed_in": "r²SCAN", "starting_structure": "a calculated one from the Alexandria database"}, "values": {"filled_shells": {"Pd 4d": {"electrons_per_atom": 9.3, "centre_eV": -2.8, "lower_mark_eV": -5.0, "upper_mark_eV": -0.8}, "Pt 5d": {"electrons_per_atom": 9.0, "centre_eV": -3.01, "lower_mark_eV": -5.3, "upper_mark_eV": -0.6}, "Sn 5s": {"electrons_per_atom": 1.3, "centre_eV": -8.4, "lower_mark_eV": -9.7, "upper_mark_eV": -2.6}, "Sn 5p": {"electrons_per_atom": 2.5, "centre_eV": -4.37, "lower_mark_eV": -6.2, "upper_mark_eV": -1.4}}, "states_at_the_fermi_level_per_eV_per_atom": 0.61, "mean_states_per_eV_per_atom_in_ranges_from_the_fermi_level": {"−1.5 to 0 eV": 1.27, "−0.3 to 0 eV": 0.8, "0 to 0.3 eV": 0.53, "0 to 1.5 eV": 0.4}, "shares_at_the_fermi_level_percent": {"Pt 5d": 47, "Pd 4d": 41, "Sn 5p": 4, "Sn 5s": 2, "the rest": 6}, "states_at_the_fermi_level_per_eV_per_atom_of_its_element": {"Pd 4d": 0.44, "Pt 5d": 1.0, "Sn 5s": 0.072, "Sn 5p": 0.18}}, "ground_state": {"method": "r²SCAN", "program": "our DFT code", "energy_above_hull_meV_per_atom": 0, "magnetic_order": "none"}, "notes_on_the_results": {"notes": ["Within 1.5 eV of the Fermi level the density of states, per eV and atom and averaged over about 0.1 eV, is highest (1.75) at −0.70 eV. Within 1.5 eV of the Fermi level it is lowest (0.32) at the upper end of that range."]}, "run_times": {"this_property": ["Our DFT code, r²SCAN single point with density of states (7 atoms, 600 k-points, 3,564-point k-mesh for the density of states): 34 s on 16 vCPUs (AMD EPYC)."]}}